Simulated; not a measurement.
{"material": "amorphous SiO₂/largely crystalline HfO₂ with an oxide layer of Sr, at 10.9×10¹⁴ cations/cm²", "family": "thinner and thicker dipole layers between amorphous silica and largely crystalline hafnia", "design": {"dopant": "Sr", "codopant": null, "share": 50, "cations": 12}, "added_cations_1e14_per_cm2": {"Sr": 10.88}, "method": "Learned potentials made this structure. NEP89 quenched the two films, and PET-MAD relaxed them, and then, with every mass set to 25 u, melted the middle of the stack at 5000 K, held it at 3200 K for 4.5 ps, cooled it to 1400 K in 9 ps and then to 100 K, and relaxed it. r²SCAN at 500 eV (PAW, Γ point, dipole correction) then relaxed it for up to 12 steps, towards 0.12 eV/Å. Atoms tagged 0 stayed where the potentials put them, and those tagged 2 moved as one body. The undoped stacks' and crystalline oxides' values were calculated beforehand in the DFT code, with the same PAW files. A threshold shift is the vacuum step of a blank, which is the same stack with a layer of HfO₂, less this stack's. The blank's layer has as many cations as this one. What HSE06 adds to the blank is taken from a blank with eight. No cell was tested for whether bonds still join the silica to the hafnia.", "check_against_measurements": "At this dose the method failed its check. With La, Al and Y, mean shifts from the blank were 0.37 V off, where predicting no shift gives 0.29, though the three came out in the measured order. From the stack with no layer, which wasn't the check's zero, they were 0.20 V off. The measured values were interpolated or scaled from other doses, and the other elements and quantities are unchecked at this one. Measured with Sr alone, in other stacks: the most negative of five caps of unknown dose (Kirsch et al., Applied Physics Letters, 2008), whose shifts were 0.25 to 0.6 V in size (Sivasubramani et al., VLSI Symposium 2007).", "limits": "There is no silicon channel, gate metal or fixed charge, and the layer was put at the interface by hand. The potentials have no explicit long-range electrostatics. PET-MAD's energies favour large dipoles more than r²SCAN's do, so it probably exaggerates differences between layers. The slab's free faces can set its gap. The melt's height is fixed by an assumed volume for each oxide, which the added thickness mostly repeats.", "note": "This is one small glass. Its step scatters from glass to glass by 0.6 to 1.2 V, depending on the layer, so only the mean of many is a prediction. A state's shares are as the DFT code divides it among the atoms, and another division would give other shares.", "zero_of_the_shifts": "The blank only adds HfO₂ to HfO₂, which should shift nothing, yet its vacuum step lies 0.41 ± 0.05 V from that of the stack with no layer, for an unknown cause. So the zero of these shifts is unsure by about that much, and those from the blank were mostly more negative than the measured ones.", "threshold_shift_of_all_cells_V": {"mean": -1.608, "standard_error": 0.092, "cells": 128, "mean_from_the_stack_with_no_layer": -1.198}, "r2SCAN": {"vacuum_step_hafnia_less_silica_eV": -2.179, "slab_gap_eV": 3.01, "highest_filled_state_shares": {"O": 0.95, "Si": 0.04, "Hf": 0.0, "Sr": 0.02}, "lowest_empty_state_shares": {"O": 0.39, "Si": 0.0, "Hf": 0.59, "Sr": 0.01}, "threshold_shift_V": 0.43, "largest_force_left_eV_per_angstrom": 0.068, "dopants": {"Sr": {"effective_coordination_number": 5.74, "oxygen_bond_angstrom": 2.567, "share_of_its_oxygens_on_Si": 0.63, "share_of_its_oxygens_on_Hf": 0.37}}, "Si_O_Si_bridges": 38, "oxygens_on_one_Si": 20, "O_O_bonds": 0}, "structure_from_the_learned_potentials": {"cell_angstrom": [10.5, 10.5, 31.0], "elements": "O Si O O O Si Si Si Si O O Si O O O O Si O O O O O O Si O Si O O O O O Si O O O O Si O O Si O O Si O Si Si O O O Si Si Si Si O Si Si O Si O O O Si Si O O O O O O O O O O Hf O O O Hf Hf Hf O O O Hf O O O O Hf Hf Hf Hf O Hf Hf O O O O O Hf Hf O O O Hf Hf Hf O O O O O O O Hf O O O O O O O Hf O O Hf Hf Hf O O Hf O O O O Hf O O O O O O Hf Sr Sr Sr O O O O Sr O Sr Sr Sr Sr O O O O O O O Sr Sr Sr Sr", "tags": "100111011111110000011000110101110111101010111000010100011101000001110001222211122121211111112122112221212221222211121112211212122111221122112212111111111111111111111111", "positions_angstrom": [[4.238, 9.388, 12.205], [4.524, 10.298, 6.122], [1.972, 4.996, 6.668], [3.154, 10.458, 10.042], [9.164, 5.722, 14.292], [4.004, 3.004, 12.289], [3.104, 3.962, 7.239], [6.121, 0.946, 17.252], [5.77, 9.147, 11.502], [0.769, 8.21, 10.715], [5.229, 7.561, 17.771], [0.794, 8.669, 12.267], [3.406, 1.452, 12.208], [9.549, 3.823, 11.367], [4.598, 0.019, 7.76], [3.506, 0.895, 5.459], [0.924, 6.164, 7.134], [7.426, 4.479, 6.516], [9.435, 8.549, 8.832], [9.714, 3.663, 15.808], [6.71, 10.113, 12.329], [1.912, 10.171, 7.064], [0.801, 6.593, 8.703], [9.848, 1.529, 6.467], [9.901, 9.141, 12.902], [4.941, 8.529, 16.408], [3.828, 8.836, 5.898], [8.066, 1.004, 14.572], [4.62, 3.964, 6.572], [2.87, 4.028, 12.854], [4.885, 5.836, 10.53], [10.319, 7.472, 9.642], [3.237, 8.404, 8.417], [5.14, 2.797, 13.415], [5.81, 5.593, 13.162], [9.687, 6.023, 16.978], [3.104, 10.484, 11.649], [7.57, 10.186, 7.716], [9.178, 9.251, 15.837], [2.565, 8.672, 6.942], [7.655, 0.38, 17.164], [9.697, 3.078, 6.873], [10.275, 2.593, 16.936], [6.352, 7.638, 11.756], [6.089, 6.013, 11.648], [2.15, 1.126, 6.342], [9.974, 0.565, 7.78], [9.91, 5.659, 6.75], [6.497, 2.114, 7.103], [4.701, 4.475, 9.642], [7.138, 0.727, 6.532], [8.682, 0.29, 15.862], [8.919, 4.444, 7.221], [8.658, 4.427, 8.84], [4.135, 9.626, 9.045], [8.783, 4.842, 10.412], [5.446, 9.232, 9.909], [10.084, 5.277, 15.522], [6.092, 4.233, 8.718], [1.562, 7.566, 13.169], [2.488, 2.455, 7.238], [8.942, 10.105, 8.598], [6.124, 3.7, 7.174], [1.508, 7.546, 6.46], [8.492, 1.073, 5.687], [7.325, 5.183, 11.049], [8.732, 0.216, 10.03], [9.522, 6.343, 10.526], [3.309, 4.565, 8.704], [6.03, 0.002, 5.586], [0.724, 1.404, 5.61], [4.513, 3.307, 10.756], [3.584, 2.8, 23.723], [5.334, 3.917, 24.004], [0.087, 5.327, 23.522], [5.327, 5.288, 25.473], [1.746, 7.252, 21.775], [7.09, 10.28, 21.393], [5.349, 2.801, 20.187], [7.086, 1.334, 25.114], [7.084, 0.077, 23.532], [5.708, 1.998, 16.129], [1.833, 0.038, 25.486], [8.459, 4.968, 18.212], [7.081, 8.051, 23.715], [5.243, 9.256, 21.843], [8.658, 6.637, 21.527], [7.208, 6.233, 19.128], [3.778, 0.263, 21.419], [3.298, 6.072, 21.559], [5.198, 8.12, 19.843], [1.679, 8.538, 19.879], [3.572, 5.328, 23.522], [9.138, 2.926, 20.351], [8.837, 3.916, 24.007], [8.83, 5.291, 25.474], [5.384, 6.655, 21.218], [5.628, 1.253, 21.503], [8.839, 0.038, 25.484], [5.334, 0.039, 25.487], [5.331, 9.169, 24.014], [5.34, 5.43, 17.722], [3.581, 0.076, 23.53], [10.071, 1.088, 16.36], [0.086, 2.801, 23.725], [3.577, 6.579, 25.108], [1.834, 3.918, 24.011], [10.379, 0.246, 21.414], [0.086, 0.078, 23.526], [0.08, 8.052, 23.718], [5.338, 2.481, 25.533], [1.826, 7.731, 25.537], [0.072, 9.812, 19.747], [10.036, 4.719, 19.735], [6.974, 4.669, 16.906], [3.585, 1.332, 25.114], [1.325, 2.795, 17.311], [1.906, 4.645, 21.612], [3.28, 6.887, 19.648], [1.837, 2.481, 25.541], [5.332, 7.728, 25.536], [3.704, 9.525, 19.792], [0.393, 2.08, 20.775], [7.079, 6.581, 25.103], [0.31, 7.109, 19.632], [7.077, 5.327, 23.518], [7.091, 5.432, 21.313], [8.832, 9.169, 24.01], [0.086, 1.33, 25.114], [1.663, 8.876, 17.91], [9.23, 2.906, 18.181], [10.49, 6.005, 21.318], [7.088, 2.802, 23.72], [8.827, 7.731, 25.534], [3.432, 8.243, 15.898], [1.845, 9.935, 21.688], [1.83, 9.169, 24.011], [3.579, 8.052, 23.724], [8.852, 9.431, 21.963], [4.426, 4.246, 19.03], [1.831, 5.289, 25.484], [8.835, 2.482, 25.54], [8.442, 1.132, 20.8], [0.08, 6.583, 25.107], [2.048, 6.62, 17.251], [5.156, 0.47, 14.232], [1.289, 9.588, 15.146], [6.895, 9.142, 19.744], [2.84, 0.818, 15.402], [1.695, 10.064, 12.311], [5.404, 4.09, 21.827], [3.786, 6.631, 14.021], [5.137, 10.072, 17.019], [1.924, 3.516, 19.53], [7.034, 3.681, 14.59], [3.016, 3.18, 15.294], [9.0, 8.567, 18.367], [5.937, 8.3, 15.188], [4.074, 5.308, 16.29], [1.17, 5.378, 15.25], [8.772, 4.056, 21.941], [3.452, 1.858, 20.258], [5.804, 1.468, 18.73], [7.246, 3.816, 19.847], [0.677, 5.226, 12.544], [8.002, 7.968, 13.923], [8.843, 0.86, 12.126], [2.89, 0.507, 17.741]]}, "structure_after_r2SCAN": {"cell_angstrom": [10.5, 10.5, 31.0], "elements": "O Si O O O Si Si Si Si O O Si O O O O Si O O O O O O Si O Si O O O O O Si O O O O Si O O Si O O Si O Si Si O O O Si Si Si Si O Si Si O Si O O O Si Si O O O O O O O O O O Hf O O O Hf Hf Hf O O O Hf O O O O Hf Hf Hf Hf O Hf Hf O O O O O Hf Hf O O O Hf Hf Hf O O O O O O O Hf O O O O O O O Hf O O Hf Hf Hf O O Hf O O O O Hf O O O O O O Hf Sr Sr Sr O O O O Sr O Sr Sr Sr Sr O O O O O O O Sr Sr Sr Sr", "tags": "100111011111110000011000110101110111101010111000010100011101000001110001222211122121211111112122112221212221222211121112211212122111221122112212111111111111111111111111", "positions_angstrom": [[4.224, 9.392, 12.179], [4.524, 10.298, 6.122], [1.972, 4.996, 6.668], [3.149, 10.475, 10.012], [9.106, 5.986, 14.097], [3.934, 3.071, 12.206], [3.104, 3.962, 7.239], [6.004, 1.299, 17.184], [5.775, 9.211, 11.478], [0.723, 8.207, 10.749], [5.105, 7.936, 17.652], [0.747, 8.797, 12.26], [3.51, 1.46, 12.152], [9.477, 3.829, 11.383], [4.598, 0.019, 7.76], [3.506, 0.895, 5.459], [0.924, 6.164, 7.134], [7.426, 4.479, 6.516], [9.435, 8.549, 8.832], [9.526, 3.931, 15.65], [6.678, 10.222, 12.285], [1.912, 10.171, 7.064], [0.801, 6.593, 8.703], [9.848, 1.529, 6.467], [9.89, 9.367, 12.883], [4.821, 8.902, 16.305], [3.828, 8.836, 5.898], [7.898, 1.25, 14.471], [4.62, 3.964, 6.572], [2.703, 4.017, 12.652], [4.872, 5.893, 10.481], [10.31, 7.474, 9.637], [3.237, 8.404, 8.417], [5.024, 3.007, 13.386], [5.702, 5.722, 13.124], [9.629, 6.314, 16.762], [3.116, 10.516, 11.612], [7.57, 10.186, 7.716], [9.02, 9.536, 15.764], [2.565, 8.672, 6.942], [7.526, 0.698, 17.086], [9.697, 3.078, 6.873], [10.108, 2.895, 16.798], [6.359, 7.708, 11.735], [6.057, 6.083, 11.615], [2.15, 1.126, 6.342], [9.974, 0.565, 7.78], [9.91, 5.659, 6.75], [6.497, 2.114, 7.103], [4.707, 4.512, 9.614], [7.138, 0.727, 6.532], [8.529, 0.57, 15.77], [8.919, 4.444, 7.221], [8.658, 4.427, 8.84], [4.135, 9.626, 9.045], [8.74, 4.854, 10.409], [5.452, 9.252, 9.891], [9.994, 5.514, 15.333], [6.092, 4.233, 8.718], [1.508, 7.728, 13.2], [2.488, 2.455, 7.238], [8.942, 10.105, 8.598], [6.124, 3.7, 7.174], [1.508, 7.546, 6.46], [8.492, 1.073, 5.687], [7.289, 5.222, 11.05], [8.73, 0.202, 10.033], [9.503, 6.34, 10.503], [3.309, 4.565, 8.704], [6.03, 0.002, 5.586], [0.724, 1.404, 5.61], [4.542, 3.338, 10.715], [3.387, 3.329, 23.538], [5.137, 4.446, 23.819], [-0.11, 5.856, 23.337], [5.13, 5.817, 25.288], [1.599, 7.628, 21.574], [6.883, 10.762, 21.2], [5.177, 3.25, 20.035], [6.89, 1.863, 24.929], [6.888, 0.606, 23.347], [5.6, 2.34, 16.055], [1.636, 0.566, 25.301], [8.349, 5.338, 17.991], [6.884, 8.58, 23.53], [5.032, 9.737, 21.659], [8.502, 7.106, 21.344], [7.171, 6.632, 18.936], [3.563, 0.729, 21.241], [3.147, 6.437, 21.33], [4.972, 8.601, 19.684], [1.497, 8.945, 19.684], [3.375, 5.857, 23.337], [8.96, 3.358, 20.192], [8.64, 4.444, 23.822], [8.634, 5.819, 25.289], [5.226, 7.12, 21.01], [5.408, 1.734, 21.379], [8.642, 0.567, 25.299], [5.137, 0.567, 25.302], [5.134, 9.697, 23.829], [5.21, 5.826, 17.557], [3.384, 0.605, 23.345], [9.919, 1.384, 16.237], [-0.111, 3.33, 23.54], [3.38, 7.108, 24.923], [1.638, 4.447, 23.826], [10.189, 0.673, 21.216], [-0.111, 0.607, 23.341], [-0.117, 8.581, 23.533], [5.141, 3.01, 25.348], [1.63, 8.26, 25.352], [-0.091, 10.238, 19.555], [9.888, 5.121, 19.549], [6.835, 5.065, 16.723], [3.388, 1.86, 24.929], [1.153, 3.1, 17.174], [1.724, 5.034, 21.46], [3.103, 7.331, 19.454], [1.64, 3.009, 25.356], [5.135, 8.257, 25.351], [3.483, 9.99, 19.622], [0.209, 2.513, 20.632], [6.882, 7.11, 24.918], [0.121, 7.523, 19.449], [6.88, 5.856, 23.333], [6.942, 5.916, 21.096], [8.635, 9.698, 23.825], [-0.111, 1.858, 24.929], [1.521, 9.264, 17.728], [9.071, 3.255, 18.04], [10.32, 6.422, 21.134], [6.891, 3.331, 23.535], [8.63, 8.26, 25.35], [3.326, 8.639, 15.764], [1.642, 10.349, 21.546], [1.633, 9.698, 23.826], [3.383, 8.58, 23.538], [8.638, 9.908, 21.781], [4.24, 4.677, 18.868], [1.634, 5.818, 25.299], [8.638, 3.01, 25.356], [8.254, 1.568, 20.588], [-0.117, 7.112, 24.922], [1.88, 7.002, 17.013], [5.125, 0.72, 14.16], [1.15, 9.97, 15.042], [6.688, 9.579, 19.586], [2.738, 1.169, 15.273], [1.692, 10.166, 12.254], [5.178, 4.6, 21.638], [3.844, 7.128, 13.87], [5.015, 10.43, 16.942], [1.726, 3.93, 19.344], [6.948, 3.939, 14.466], [2.944, 3.535, 15.124], [8.771, 8.936, 18.286], [5.831, 8.643, 15.097], [3.959, 5.735, 16.132], [1.084, 5.506, 15.1], [8.603, 4.546, 21.754], [3.27, 2.298, 20.057], [5.697, 1.843, 18.659], [7.061, 4.237, 19.685], [0.658, 5.368, 12.434], [7.965, 8.238, 13.857], [8.776, 1.113, 12.026], [2.736, 0.928, 17.583]]}, "run_times": ["melt and quench of 2 cells with the learned potential PET-MAD, 64 runs (168 atoms): 3,206 to 5,577 s each on 4 vCPUs (AMD EPYC, Intel Xeon).", "r²SCAN relaxation, 128 runs (168 atoms): 98 to 1,326 s each on 16 vCPUs (AMD EPYC, Intel Xeon).", "HSE06 single point, 4 runs (168 atoms): 426 to 1,154 s each on 16 vCPUs (AMD EPYC, Intel Xeon)."]}